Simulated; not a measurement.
{"formula": "HfO2", "space_group": "Pca2_1", "property": "point defect", "of": {"defect": "Br on O's site", "site": ["O", "4a", 0.133, 0.43, 0.3602]}, "method": {"name": "DD-RSH-CAM supercell at one k-point, with the atoms relaxed from where r²SCAN left them after a search in PBEsol, and corrected for its size, with r²SCAN's changes of energy in a larger supercell of 192 atoms", "program": "VASP 6.6.1, with our DFT code for the band gap and the permittivities, and pydefect 0.10.1 for the correction", "known_error": "This sort of defect wasn't checked systematically, but donors' levels deeper than 0.1 eV were 0.4 eV from measured ones on average, and anion vacancies' 0.2 eV; those tests had no larger supercell and no relaxation in the hybrid. This method failed a later check on impurities of many sorts, though it would have passed without the cases in Ge. It missed 6 of 24 measured levels, and we allowed at most a fifth. With each missed one put at a band edge, it was off by 19% of the gap on average, and a guess of mid-gap by 28%. That leaves out 82 more, which it hadn't settled or hadn't been run for. Of the 17 in hosts other than Ge it missed 3, and was off by 14%, against that guess's 25%."}, "notes": ["VASP then relaxed the perfect cell and six of the defect's structures in DD-RSH-CAM, on the same lattice. The perfect cell's atoms moved by up to 0.05 Å, which gained 0.15 eV, and the defect's structures were given the same moves beforehand. The valence-band top is the perfect cell's highest level, moved by r²SCAN's step from its k-point to the true top. The gap of 7.19 eV is DD-RSH-CAM's by our DFT code on r²SCAN's structure, plus the 0.07 eV by which relaxing widened it at the cell's k-point. These values leave out spin–orbit coupling, which narrows the ground state's gap by 0.05 eV. DD-RSH-CAM's share of exact exchange falls from 100% at short range to 21% at long range, which is the inverse of the crystal's electronic permittivity, and is half way between at 0.3 Å. Where a band edge is made of d levels whose shell isn't full, DD-RSH-CAM's gap can be far too wide: by 1 to 3 eV in the monoxides from MnO to NiO (Liu et al., 2020, J. Phys.: Condens. Matter 32, 015502). In our tests it is 0.7 eV too wide in TiO₂, whose shell is empty, and in LiCoO₂, whose cobalt has no moment, it is 6.5 eV where HSE06 gives 4.2.", "Only the nearest neighbours are listed, so longer bonds may be left out. An element's sites are numbered in the order in which the structure lists them.", "The remaining notes are on the crystal's structure and ground state.", "The gap in r²SCAN is typically 20 to 30% too narrow, by our tests."], "caution": "Some of these results are doubtful; see the notes after them.", "values": {"host_band_gap_eV": 7.19, "stable_charges": null, "transition_levels": [{"charges": "+1/-1", "above_valence_band_eV": null, "below_conduction_band_eV": null}]}, "structure": {"cell": {"a": 5.247, "b": 5.031, "c": 5.06}, "sites": [["Hf", "4a", 0.0325, 0.233, 0], ["O", "4a", 0.133, 0.43, 0.3602], ["O", "4a", 0.2321, 0.9611, 0.7499]], "relaxed_in": "r²SCAN", "starting_structure": "a calculated one from the Materials Project"}, "ground_state": {"method": "r²SCAN", "program": "our DFT code", "energy_above_hull_meV_per_atom": 20, "magnetic_order": "none"}, "notes_on_the_results": {"notes": ["Charges from +1 to −3 were calculated, in a supercell of 96 atoms whose images lie 10.5 Å apart. There, at one mean-value k-point, away from Γ, VASP relaxed 58 defect structures with PBEsol, and then, with r²SCAN, the best at each charge that the defect held. A relaxation stops, often at its first step in the second functional, once it is predicted to gain under 4 meV more in the first or 8 meV in the second, and that gain is counted. One that runs out of steps may have up to 50 meV left. The size correction (after Kumagai and Oba) uses a static permittivity of 19 to 24 by axis. Each of two sites of O had its own search through the charges. The numbers here are for the site O1, on which the defect costs least in r²SCAN, to within 0.05 eV, at a charge of −1.", "The study in r²SCAN has these doubts. At a charge of −1, but for the move of the conduction-band bottom to HSE06's, electrons are bound hardly more deeply than in the perfect crystal, if at all, and may lie on the host. So that charge isn't counted. A charge more negative than −1 would be unusual for this defect, and isn't counted. Its last electrons may be trapped on the host's atoms beside it. Whether a charge more negative than +1 is stable isn't known, since that turns on an energy that this method can't give. The hybrid started only from its structures, so a level beside a charge of −1 and −2 isn't settled here either.", "With r²SCAN, VASP also relaxed the states that are stable or nearly so in a larger supercell, of 192 atoms whose images lie 14.3 Å apart, and corrected them likewise. That changed their energies by +0.02 eV at +1, −0.03 eV at 0, +0.16 eV at −1, +0.10 eV at −2 and +0.29 eV at −3. DD-RSH-CAM wasn't run in that cell, and its energies at those charges are given the same changes. A still larger cell might move a level by up to as much again, either way.", "As the Fermi level rises through the gap, the defect's charge seems to go from +1 to −1, then −2, then −3. (+1/−1) isn't settled, and came out 5.87 eV above the valence-band top and 1.32 eV below the conduction-band bottom. It takes more than one electron at once, but there the charge 0 lies 0.00 eV higher, so near that a negative U isn't shown. (−1/−2) isn't settled, and came out 6.18 eV above the valence-band top and 1.01 eV below the conduction-band bottom. (−2/−3) isn't settled, and came out 6.31 eV above the valence-band top and 0.87 eV below the conduction-band bottom.", "Counting from the valence-band top, the study from r²SCAN's energies, in HSE06's gap of 6.1 eV, has (+1/−1) at 5.14 eV; (−1/−2) at 5.43 eV; (−2/−3) at 5.59 eV. That puts (+1/−1) 0.94 eV, (−1/−2) 0.66 eV and (−2/−3) 0.50 eV below HSE06's conduction-band bottom. Not all of that study's levels are settled.", "At a charge of +1, it has 3 Hf at 2.43 to 2.55 Å and 6 O at 2.59 to 2.91 Å, where O had 3 Hf at 2.03 to 2.14 Å and 6 O at 2.52 to 2.98 Å, and lies 0.3 Å off the site. At a charge of −1, it has 3 Hf at 2.49 to 2.58 Å and 8 O at 2.65 to 3.03 Å, where O had 3 Hf at 2.03 to 2.14 Å and 8 O at 2.52 to 3.13 Å, and lies 0.3 Å off the site. At a charge of −2, with one unpaired electron and 80% of the atoms' spin on two Hf, it has 3 Hf at 2.48 to 2.59 Å and 7 O at 2.68 to 3.00 Å, where O had 3 Hf at 2.03 to 2.14 Å and 7 O at 2.52 to 2.98 Å, and lies 0.3 Å off the site. At a charge of −3, it has 3 Hf at 2.50 to 2.62 Å and 9 O at 2.65 to 3.05 Å, where O had 3 Hf at 2.03 to 2.14 Å and 9 O at 2.52 to 3.13 Å, and lies 0.3 Å off the site.", "The defect's own relaxation in DD-RSH-CAM gained 0.05 eV at +1, 0.16 eV at 0, 0.10 eV at −1, 0.16 eV at −2 and 0.14 eV at −3.", "The following capture's numbers are only for information, and aren't settled, since one of its two states isn't counted as stable. At a charge of −1 the defect can capture a hole from the valence-band top, which frees 5.87 eV. The atoms then move, by 10.2 amu^½ Å in mass-weighted distance, and give 1.27 eV to phonons, so the emission peaks at 4.59 eV. Of that relaxation, 0.23 eV is the correction for the cell's size, mostly for the ions' polarisation beyond it. The motion and its forces are only those within the cell. By the forces that set off that motion, the phonons' mean energy is 51 meV, and so the Huang–Rhys factor is 25. That makes the band 0.60 eV wide at half its height in the cold, and 0.69 eV at 300 K. The two states' parabolas cross 4.1 eV up, which is the classical barrier to capture without light. Any error in DD-RSH-CAM's gap passes into these energies. This capture is at the level (0/−1), 5.87 eV above the valence-band top and 1.32 eV below the conduction-band bottom. That isn't among the levels above, since the state at a charge of 0 misses being stable by 0.00 eV where it comes nearest. In that state, with one unpaired electron and 78% of the atoms' spin on two Hf, it has 3 Hf at 2.44 to 2.54 Å and 7 O at 2.67 to 2.96 Å, where O had 3 Hf at 2.03 to 2.14 Å and 7 O at 2.52 to 2.83 Å.", "The levels on the other site are only for information, and are from r²SCAN's energies in the first supercell, counted from HSE06's valence-band top. On O2 it costs 0.84 eV more in mid-gap, and has (+1/0) at 4.91 eV; (0/−1) at 4.95 eV; (−1/−3) at 5.28 eV.", "This defect has settled charges or levels only in r²SCAN, so no other functional confirms them.", "The remaining notes are on the crystal's structure and ground state.", "The crystal lies 20 meV per atom above another structure of this formula, a measured one (COD 1528988) in space group P2_1/c."]}, "run_times": {"this_property": ["Our DFT code, r²SCAN DFPT permittivity and Born charges with their ground state (12 atoms, 96 k-points, further k-points of its own for the field's response): 10 s on 16 vCPUs (AMD EPYC).", "Our DFT code, RPA@r²SCAN dielectric matrix at one q-point with its ground state (12 atoms, 4 k-points, 1,199 empty bands, 150 eV screening cutoff): 20 s on 16 vCPUs (AMD EPYC).", "Our DFT code, DD-RSH-CAM single point (12 atoms, 36 k-points): 30 s on 16 vCPUs (AMD EPYC).", "Our DFT code, DD-RSH-CAM's screened stand-in single point with band energies (12 atoms, 36 k-points, bands at 10 k-points): 87 s on 16 vCPUs (AMD EPYC).", "Our DFT code, r²SCAN single point (12 atoms, 96 k-points): 13 s on 4 vCPUs (AMD EPYC).", "Our DFT code, HSE06 single point with band energies (12 atoms, 36 k-points, bands at 10 k-points): 60 s on 16 vCPUs (AMD EPYC).", "Our DFT code, r²SCAN single point with band energies (12 atoms, 128 k-points, bands at 4 k-points): 17 s on 4 vCPUs (AMD EPYC).", "Our DFT code, r²SCAN DFPT Γ-point phonons, permittivity and Born charges with their ground state (12 atoms, 96 k-points, further k-points of its own for the field's response): 32 s on 16 vCPUs (AMD EPYC).", "pydefect, finite-size charge corrections, 83 runs: 2 to 4 s each on 4 vCPUs, summing to 3.1 min.", "Its runs, timed or not, include those on the perfect crystal, and the semilocal search for the defect's structures."]}}